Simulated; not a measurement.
{"formula": "SrPd4Sn2", "space_group": "I4/mcm", "property": "orbital make-up of the electronic states", "method": {"name": "r²SCAN, with Löwdin's projections of the states", "program": "our DFT code", "known_error": "In our tests on 61 crystals, our DFT code and VASP agreed within 0.05 eV on a centre and 1 point on a share nine times in ten, but another choice of orbitals often changes a share by 10 to 60% of itself, and typically moves a centre by 0.1 eV, or by 0.3 for an early metal's d and 0.7 for a metal's p."}, "notes": ["Our DFT code projects the states on free atoms' orbitals, made orthogonal by Löwdin's method, and our own script averages over energy, so counts and shares are approximate.", "A shell's centre is the mean energy of the middle 80% of its filled states, over all its element's atoms, and its marks are the means around their 10% and 90% points. Its count includes its share of the bonds, so a formally empty shell has one too.", "Energies are from the Fermi level, and states are counted down to −12 eV, or −17 for Sn 5s and Sn 5p. A shell may have gaps between its marks, so its centre is a mean and needn't be a level. Weight in a distant band can pull a mark far out, and the centre too.", "Densities of states are of both spins, and are converged to about 5%, except beside narrow peaks and in dips. Those at the Fermi level are averaged over about 0.1 eV, so beside a steep edge they take in its tail.", "The rest of the states lies in shells that aren't named, such as most elements' outer s, or in no orbital, as between the atoms. Most metals' empty p shells aren't projected on, so their neighbours' counts and shares take in part of that weight.", "The empty d shell of Sr is projected on for the shares, and not for the counts.", "The d shell of Sr is wide enough to take in part of the neighbours' states, so its weight at the Fermi level can be too high.", "These states are calculated without spin–orbit coupling, which would split Sn 5p."], "structure": {"cell": {"a": 8.169, "c": 8.482}, "sites": [["Sr", "4a", 0, 0, 0.25], ["Pd", "16l", 0.146, 0.646, 0.163], ["Sn", "8h", 0.3485, 0.8485, 0]], "relaxed_in": "r²SCAN", "starting_structure": "a calculated one, made by putting other elements into a structure from the Materials Project or the Crystallography Open Database and relaxing it with the learned potential PET-OMat"}, "values": {"filled_shells": {"Pd 4d": {"electrons_per_atom": 9.4, "centre_eV": -3.01, "lower_mark_eV": -4.6, "upper_mark_eV": -1.4}, "Sn 5s": {"electrons_per_atom": 1.4, "centre_eV": -7.81, "lower_mark_eV": -9.2, "upper_mark_eV": -2.1}, "Sn 5p": {"electrons_per_atom": 2.8, "centre_eV": -3.22, "lower_mark_eV": -5.3, "upper_mark_eV": -0.5}}, "states_at_the_fermi_level_per_eV_per_atom": 0.38, "mean_states_per_eV_per_atom_in_ranges_from_the_fermi_level": {"−1.5 to 0 eV": 0.62, "−0.3 to 0 eV": 0.38, "0 to 0.3 eV": 0.38, "0 to 1.5 eV": 0.37}, "shares_at_the_fermi_level_percent": {"Sn 5p": 38, "Pd 4d": 33, "Sr 4d": 11, "Sn 5s": 5, "the rest": 13}, "states_at_the_fermi_level_per_eV_per_atom_of_its_element": {"Sr 4d": 0.28, "Pd 4d": 0.22, "Sn 5s": 0.064, "Sn 5p": 0.51}}, "ground_state": {"method": "r²SCAN", "program": "our DFT code", "energy_above_hull_meV_per_atom": 0, "magnetic_order": "none"}, "notes_on_the_results": {"notes": ["Within 1.5 eV of the Fermi level the density of states, per eV and atom and averaged over about 0.1 eV, is highest (1.24) at −1.45 eV. Within 1.5 eV of the Fermi level it is lowest (0.23) at +1.45 eV."]}, "run_times": {"this_property": ["Our DFT code, r²SCAN single point with density of states, 2 runs (14 atoms, 6×6×6 k-mesh, 12×12×12 k-mesh for the density of states): 34 to 39 s each on 16 vCPUs (AMD EPYC).", "Of these, the runs added for the analysis of the shells (methods run: r²SCAN) used 10 vCPU-minutes.", "Of these, the runs added for the analysis of the Fermi level (methods run: r²SCAN) used 9.1 vCPU-minutes.", "A calculation may also rest on runs that weren't added for it."]}}